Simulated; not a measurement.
{"formula": "ErZn12", "space_group": "I4/mmm", "property": "Bader charges", "method": {"name": "r²SCAN, with Bader's analysis of the density", "program": "our DFT code", "known_error": "In our tests on ten compounds of lanthanides with 4f in the core, our DFT code's charge on the lanthanide was 0.03 to 0.08 e higher than VASP's, and no other element's differed by more."}, "notes": ["Sites are numbered by element in the order of the structure's list, and are given only where an element's atoms differ by 0.05 e or more.", "A Bader charge is not an oxidation state: in a salt it's usually smaller, and in an alloy it also counts how the atoms share the space.", "Our own script averages the atoms' charges, and gives any maximum of the density on a bond between two like atoms of a non-metal or metalloid to those atoms.", "Electrons between the atoms, as in an electride, count as an atom's unless the density has a maximum there.", "The remaining notes are on the crystal's structure and ground state.", "Er is calculated as trivalent, with its 4f electrons held in the core, so their moment and levels are left out. Its PAW file is pslibrary's, regenerated with an added f projector that was set by agreement with VASP."], "structure": {"cell": {"a": 8.725, "c": 5.112}, "sites": [["Er", "2a", 0, 0, 0], ["Zn", "8f", 0.25, 0.25, 0.25], ["Zn", "8i", 0.354, 0, 0], ["Zn", "8j", 0.2831, 0.5, 0]], "relaxed_in": "r²SCAN", "starting_structure": "a measured one from the Crystallography Open Database"}, "values": {"mean_charges_e": {"Er": 1.53, "Zn": -0.13}, "charges_of_unlike_sites_e": {"Zn1": -0.14, "Zn2": -0.06, "Zn3": -0.18}, "mean_basin_volumes_Å3": {"Er": 16.6, "Zn": 14.8}}, "ground_state": {"method": "r²SCAN", "program": "our DFT code", "energy_above_hull_meV_per_atom": 0, "magnetic_order_without_4f_moments": "none"}, "run_times": {"this_property": ["Our DFT code, r²SCAN single point with Bader charges (13 atoms, 500 k-points): 44 s on 4 vCPUs (AMD EPYC)."]}}